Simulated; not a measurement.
{"formula": "CsBi4Te6", "space_group": "C2/m", "property": "relaxed structure and ground state", "method": {"name": "r²SCAN+D4", "program": "dft", "in_general": "The crystal is relaxed with density functional theory in a plane-wave PAW code, using r²SCAN+D4, with spin. That is r²SCAN, a meta-GGA functional, with the D4 correction for dispersion forces. DFT starts from a learned potential's guess (PET-MAD or PET-OMat) where that lies near the starting structure, and from the starting structure too where the guess goes far. A few collinear magnetic orders are tried wherever a moment survives, and the relaxation keeps the starting symmetry unless such an order lowers it. All this is at 0 K, for perfectly ordered crystals, without zero-point energy, spin–orbit coupling or a Hubbard U. D4 adds an attraction between pairs of atoms, whose strength goes by their elements, their numbers of neighbours and their estimated charges, and a term for triples. For many elements the pairs' strength can change abruptly with the number of neighbours, which put steps of up to 40 meV per atom in the energies of their measured crystals as we scaled the cells. Such steps turned up with Be, Na, Mg, K, Ca, Cr, Mn, Fe, Co, Ni, Rb, Sr, Tc, Ru, Pd, In, Sn, Cs, Ba, Eu, Re, Os, Tl and Pb, though seldom with some of them. Smaller ones, of up to about 7 meV per atom, also turned up with some of the other elements, most often Mo and W.", "caveats": ["Spin–orbit coupling, which is left out, may narrow or close this gap. In our tests on 266 insulators with bismuth, pooled over methods from PBE and r²SCAN to hybrids and G₀W₀, it took 0.45 eV off the gap in the median, and up to 1.7."]}, "notes": ["The dispersion term of r²SCAN+D4 can change abruptly with an atom's number of neighbours. As we scaled measured crystals' cells, this put steps of up to 5 meV per atom in the energies of some with Cs. We didn't check this crystal or its elements' references for such a step. One could make its cell and energy wrong."], "structure": {"cell": {"a": 52.212, "b": 4.408, "c": 14.606, "beta": 101.02}, "sites": [["Cs", "4i", 0.0545, 0, 0.0127], ["Cs", "4i", 0.3128, 0, 0.9848], ["Bi", "4i", 0.015, 0, 0.2949], ["Bi", "4i", 0.0405, 0, 0.6392], ["Bi", "4i", 0.1361, 0, 0.2534], ["Bi", "4i", 0.1636, 0, 0.5915], ["Bi", "4i", 0.2648, 0, 0.2438], ["Bi", "4i", 0.2872, 0, 0.5886], ["Bi", "4i", 0.3849, 0, 0.2224], ["Bi", "4i", 0.4103, 0, 0.5585], ["Te", "4i", 0.0813, 0, 0.291], ["Te", "4i", 0.1059, 0, 0.6014], ["Te", "4i", 0.1243, 0, 0.9182], ["Te", "4i", 0.2031, 0, 0.2598], ["Te", "4i", 0.2252, 0, 0.5751], ["Te", "4i", 0.2394, 0, 0.896], ["Te", "4i", 0.3242, 0, 0.2599], ["Te", "4i", 0.3457, 0, 0.5708], ["Te", "4i", 0.377, 0, 0.8852], ["Te", "4i", 0.4417, 0, 0.2186], ["Te", "4i", 0.4661, 0, 0.533], ["Te", "4i", 0.492, 0, 0.8492]], "relaxed_in": "r²SCAN+D4", "starting_structure": "a measured one from the Crystallography Open Database", "before_relaxation": {"space_group": "C2/m", "cell": {"a": 51.68, "b": 4.385, "c": 14.458, "beta": 101.48}, "sites": [["Cs", "4i", 0.0544, 0, 0.0091], ["Cs", "4i", 0.313, 0, 0.984], ["Bi", "4i", 0.015, 0, 0.2875], ["Bi", "4i", 0.0395, 0, 0.636], ["Bi", "4i", 0.1362, 0, 0.2502], ["Bi", "4i", 0.1627, 0, 0.5917], ["Bi", "4i", 0.2647, 0, 0.2411], ["Bi", "4i", 0.2876, 0, 0.5888], ["Bi", "4i", 0.3856, 0, 0.2222], ["Bi", "4i", 0.4115, 0, 0.5632], ["Te", "4i", 0.0799, 0, 0.2845], ["Te", "4i", 0.1043, 0, 0.6001], ["Te", "4i", 0.1235, 0, 0.921], ["Te", "4i", 0.202, 0, 0.2563], ["Te", "4i", 0.2249, 0, 0.5766], ["Te", "4i", 0.2396, 0, 0.9015], ["Te", "4i", 0.3245, 0, 0.2572], ["Te", "4i", 0.3467, 0, 0.5726], ["Te", "4i", 0.3772, 0, 0.891], ["Te", "4i", 0.4426, 0, 0.2194], ["Te", "4i", 0.4678, 0, 0.5388], ["Te", "4i", 0.4924, 0, 0.8594]]}}, "values": {"volume_Å3_per_atom": 37.5, "density_g_per_cm3": 6.98, "formation_energy_eV_per_atom": -0.432, "band_gap_eV": 0.58, "least_direct_gap_eV": 0.6, "magnetic_order": "none"}, "measured": ["Measured at an unlisted temperature: a = 51.680 Å, b = 4.385 Å, c = 14.458 Å and β = 101.48° (Lin et al., Dalton Transactions, 2016; COD 7039715). The relaxed volume is 2.8% larger. In the measured cell, the relaxed fractional coordinates put every atom within 0.15 Å of its measured place."], "notes_on_the_results": {"notes": ["Relaxed CsBi₄Te₆: space group C2/m, 44 atoms in the primitive cell, 37.50 Å³ per atom, 6.98 g/cm³", "Neighbours: Cs1 has 10 Te at 4.04 to 4.27 Å. Cs2 has 9 Te at 3.81 to 4.14 Å. Bi1 and Bi2 have 5 Te at 3.02 to 3.56 Å and 1 Bi at 3.23 Å. Bi3 has 6 Te (3 at 2.98 to 3.02 and 3 at 3.38 to 3.48 Å). Bi4, Bi6, Bi7 and Bi8 have 6 Te at 2.98 to 3.41 Å. Bi5 has 6 Te at 2.98 to 3.41 Å [BiTe₆ octahedron, uneven bonds, angles 81 to 96°]. Te1 has 4 Bi (1 at 3.02, 2 at 3.08 and 1 at 3.47 Å) and 1 Cs at 4.04 Å. Te2, Te5 and Te8 have 6 Bi at 3.04 to 3.56 Å. Te3, Te6 and Te9 have 2 Bi at 2.98 to 2.99 Å (95° apart) and 3 Cs at 3.81 to 4.22 Å. Te4 has 4 Bi (2 at 3.10, 1 at 3.27 and 1 at 3.48 Å) and 2 Cs at 4.14 Å. Te7 has 4 Bi (3 at 3.07 and 1 at 3.32 Å) and 1 Cs at 3.95 Å. Te10 has 3 Bi (1 at 2.98 and 2 at 3.05 Å) and 2 Cs at 4.07 Å. Te11 has 5 Bi (1 at 3.01, 2 at 3.31 and 2 at 3.35 Å). Te12 has 2 Bi at 3.02 Å (94° apart) and 4 Cs (2 at 4.08 and 2 at 4.27 Å).", "DFT ends in this structure both from the starting structure and from a learned potential's guess.", "Formation energy: −0.432 eV per atom, from bcc Cs (space group Im-3m), rhombohedral Bi (space group R-3m) and trigonal Te (space group P3_121).", "Magnetism: no moments survive from a start with parallel spins.", "Band gap (r²SCAN+D4): 0.58 eV, indirect, from Γ to a point near k = (0.29, 0, −0.14). At their nearest, the two edges' k-points lie 0.07 Å⁻¹ apart. The least direct gap is 0.60 eV, at a point near k = (0.33, 0, 0). Spin–orbit coupling, which is left out, may narrow or close this gap. In our tests on 266 insulators with bismuth, pooled over methods from PBE and r²SCAN to hybrids and G₀W₀, it took 0.45 eV off the gap in the median, and up to 1.7. Here k is in the reciprocal axes of the conventional cell."]}, "run_times": {"this_calculation": ["The learned potential PET-MAD, first guess at the structure, which DFT may not use (44 atoms): 12 s on 4 vCPUs (AMD EPYC).", "r²SCAN+D4 single point, 2 runs (44 atoms, spin-polarised): 1.7 min (10 k-points) and 2.5 min (20 k-points) on 16 vCPUs (Intel Xeon).", "r²SCAN+D4 relaxation, 3 runs (44 atoms): from 37 s (40 k-points, 2 steps) to 2.8 min (40 k-points, 9 steps) on 16 vCPUs (AMD EPYC), summing to 4.3 min.", "r²SCAN+D4 single point with band energies, 4 runs (44 atoms, 40 k-points): from 45 s (bands at 10 k-points) to 78 s (bands at 37 k-points) on 16 vCPUs (AMD EPYC), summing to 4.0 min.", "Together these used 3.4 vCPU-hours."]}}